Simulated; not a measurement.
{"property": "capture of carriers at a defect's level", "host": "wurtzite AlN", "formula": "AlN", "space_group": "P6_3mc", "defect": "Zr on a site of Al next to an interstitial N", "symbol": "Zr_Al–N_i", "level": "(+2/+1)", "series": ["Capture at the levels of Zr_Al–N_i in wurtzite AlN", "Capture at the (+2/+1) level of Zr_Al in wurtzite AlN, alone and with a neighbouring defect", "Capture at the (+2/+1) level of N_i in wurtzite AlN, alone and with a neighbouring defect"], "method": "Every value is calculated by DFT, and not measured, in our plane-wave PAW DFT code. Each is under its method's name: the screened hybrid HSE06; DD-r²SCAN, which is r²SCAN with a share of 1/ε∞ = 0.236 of unscreened exact exchange; the middle-range hybrid HISS; or plain r²SCAN, whose gap is too narrow. The cell has 160 sites, on r²SCAN's lattice, with one mean-value k-point and smooth cutoffs centred on 480 eV (HSE06 and HISS) and 510 eV (DD-r²SCAN and r²SCAN). Each charge's start came from a search of many sites, shapes and spins in r²SCAN and HSE06, on an earlier build. HSE06 relaxed those starts. To find two states that a downhill path joins, one charge's structure is then given the other charge and relaxed. Each method relaxed both states at those spins, and followed each along the line through the minima, with closed shells kept unpolarised. Lower electronic states were searched for at both minima's structures, and not at the other points. The points take a looser SCF tolerance than the default, which moved a test's energy by under 0.2 meV. Where the carrier leaves its orbital on the defect, the difference of the two curves is extended as a straight line. Levels have Kumagai and Oba's correction (Phys. Rev. B 89, 195205), and count from that method's own band edges. The ions beyond the cell are added, as a second vibration that a point charge displaces, to the relaxation energies, Huang–Rhys factors, light, barriers and cross-sections. Cross-sections follow Alkauskas, Yan and Van de Walle (Phys. Rev. B 90, 075202), on each method's anharmonic curves. All take HSE06's electron–phonon coupling with the bands within 26 meV of the edge, uncorrected for the cell's charge, and a point charge's Sommerfeld factor at HSE06's harmonic mean mass. That analysis is by our own code. There is no spin–orbit coupling, dispersion term, vibrational entropy or narrowing of the gap by vibrations.", "lab_check": {"result": "This kind missed most of the marks that were set before it was compared with measurements. Only its levels passed. The figures are HSE06's, mostly for Si, Ge and GaN, and no gate oxide or silicon nitride was checked.", "levels": "Passed in HSE06 and DD-r²SCAN, and missed in the other two. 55 of 57 were found, and missed by 0.13 eV on average (10% of the gap), and by up to 0.67. DD-r²SCAN's missed by 0.13, HISS's by 0.18 and r²SCAN's by 0.28. Differences within a host missed by 0.14 eV, which is 90% of their mean size, though those over 0.2 eV had the right sign in 93% of pairs. The only three in oxides (Ga₂O₃ and ZnO) were all about 0.4 eV too shallow (34 to 71% of their depth). HSE06's gaps of GaN and AlN are 8% too narrow, and the other hybrids' 5 to 16% too wide. Oxides' gaps may be further off.", "relaxation_energies": "Missed. 20 were too large by 0.17 eV on average (53% of the measured mean), as an offset and not a factor, and the other hybrids' were larger still. In GaN about 0.07 eV of that comes from how the measured ones are defined. Changes within a host were good to 28%, and those over 0.1 eV had the right sign in 96% of pairs. Ten phonon energies were 37% too low, largely as they leave out the ions beyond the cell.", "light": "Missed. All 16 energies were too low, by 0.45 eV on average (17%; DD-r²SCAN's missed by 12% and HISS's by 11%) and by up to 1.3 in ZnO, though changes over 0.2 eV within a host all had the right sign. Ten widths in GaN were within 11% on average, but their order was unreliable.", "cross_sections": "Missed badly. 30 of 44 got a value. The 16 that release under three times their relaxation energy were off by a median factor of 10, and by up to 10⁵. The other 14 were off by a median factor of about 6,000, and by up to 10¹⁰ or more, nearly all too low, as were all 7 at attractive centres.", "barriers": "Missed. The cross-sections' own had a value for only 11, which missed by 0.02 eV on average, or as much as their size. Of the 16 classical barriers on the curves, 8 were under 0.1 eV, and the rest were 0.12 to 2.3 eV. So a high barrier or a small cross-section here doesn't show that the real capture is slow."}, "known_error": "A random sample, of 69 levels of 25 defects, was repeated in HSE06 in a cell about twice as large, at one k-point. In gaps over 2 eV the levels moved by 0.3% of the gap on average, the relaxation energies by 1.5% of their mean and the barriers by 5% of theirs. In narrower gaps those were 1.3%, 7% and 27%, the last mostly in a few cases. Cross-sections typically moved under twofold, but at worst by over 10⁵ (in Ge). By the later, fuller set of those repeats, about one in nine distances between the minima, and one in seven Huang–Rhys factors, moved by 10% or more. Searching 26 crossings in all coordinates changed their barriers by about 20% of their mean, and lowered 5 by over 0.1 eV. In a small cell, VASP's HSE06 repeated 172 sums of the two relaxation energies to 0.3% of their mean in the wider gaps, and to 0.5% in the narrower. In one more it ended in another electronic state, and was 55% higher. A barrier that rests on an extended curve is rough. Searching 61 defects again, with three times the random moves, found a lower state at 7 of their 183 stable charges (4%).", "definitions": "Q is the mass-weighted distance along the straight line from the higher charge's minimum (x = 0) to the lower's (x = 1). A charge's relaxation energy is its energy at the other's structure above its own minimum. Its phonon energy is from the cell's curvature along Q about that minimum, and its Huang–Rhys factor counts the phonons in its relaxation. A barrier on the curves is the least classical energy at which the two states meet, with the carrier at its band's edge. Tunnelling or a crossing off the line can make a real activation energy far lower, and a repulsive centre's field adds to it. Marcus's is (released − λ)²/4λ, for the mean relaxation energy λ, where the two are within twofold. A capture is inverted if it releases more than the final charge's relaxation energy. Light's energies are vertical ones, between the level and that band's edge. They're given where they lie in the gap and both charges keep the carrier on the defect, and don't show that it glows. A width is at half height, for a Gaussian. It takes one vibration along the line for all those in the cell, and so is narrower than they would give wherever soft and stiff ones both take part. A cross-section is for direct capture by many phonons alone, into one final structure, and is the coefficient over √(3kT/m), with the density-of-states mass. It leaves out capture through excited or hydrogen-like states, other vibrations, Auger capture and light, so a real one can be far larger. The carrier is taken to be in its band, though many oxides trap holes by themselves. A host's atom between the sites, with an empty site beside it, has sometimes just swung aside by about 1 Å, with its bonds whole. A small v is a vacancy.", "notes_with_values_in_HSE06_unless_they_name_another_method": ["Some of these results are doubtful; see the notes after them."], "band_gap_eV": {"HSE06": 5.59, "DD-r²SCAN": 6.65, "HISS": 6.62, "r²SCAN": 4.91}, "level_above_valence_band_eV": {"HSE06": 0.74, "DD-r²SCAN": 1.23, "HISS": 1.14, "r²SCAN": 0.24}, "distance_between_the_minima_u½Å": {"HSE06": 2.15, "DD-r²SCAN": 2.1, "HISS": 2.22, "r²SCAN": 1.9}, "longest_move_of_an_atom_Å": {"HSE06": 0.19, "DD-r²SCAN": 0.19, "HISS": 0.19, "r²SCAN": 0.19}, "part_of_each_relaxation_energy_from_ions_beyond_the_cell_eV": 0.2, "states": [{"charge": 2, "net_spin_μB": 2, "structure_in_HSE06": "One Zr lies 0.45 Å from a 4-fold site of Al, with 6 N at 2.01 to 2.47 Å. One N lies 0.67 Å from a 4-fold site of N, with 1 N at 1.25 Å, 1 Al at 1.85 Å and 1 Zr at 2.17 Å. Those two atoms are 2.17 Å apart. Of the host's other atoms, these have drawn apart: Al–N from 1.89 to 2.86 Å.", "relaxation_energy_eV": {"HSE06": 1.04, "DD-r²SCAN": 1.11, "HISS": 1.19, "r²SCAN": 0.86}, "phonon_energy_meV": {"HSE06": 36, "DD-r²SCAN": 39, "HISS": 38, "r²SCAN": 38}, "Huang_Rhys_factor": {"HSE06": 25.0, "DD-r²SCAN": 25.0, "HISS": 28.0, "r²SCAN": 19.0}}, {"charge": 1, "net_spin_μB": 1, "structure_in_HSE06": "One Zr lies on a 4-fold site of Al, with 6 N at 2.03 to 2.66 Å. One N lies 0.70 Å from a 4-fold site of N, with 1 N at 1.33 Å, 1 Al at 1.79 Å and 1 Zr at 2.06 Å. Those two atoms are 2.06 Å apart. Of the host's other atoms, these have drawn apart: Al–N from 1.89 to 2.94 Å.", "relaxation_energy_eV": {"HSE06": 1.23, "DD-r²SCAN": 1.31, "HISS": 1.4, "r²SCAN": 1.09}, "phonon_energy_meV": {"HSE06": 49, "DD-r²SCAN": 51, "HISS": 51, "r²SCAN": 50}, "Huang_Rhys_factor": {"HSE06": 23.0, "DD-r²SCAN": 24.0, "HISS": 25.0, "r²SCAN": 20.0}}], "electron_capture": {"reaction": "Zr_Al–N_i(+2) + e⁻ → Zr_Al–N_i(+1)", "centre": "attractive", "energy_released_eV": {"HSE06": 4.85, "DD-r²SCAN": 5.42, "HISS": 5.48, "r²SCAN": 4.67}, "barrier_rests_on_an_extended_curve_in": "HSE06, DD-r²SCAN, HISS and r²SCAN", "barrier_on_the_curves_eV": {"HSE06": "over 2.5", "DD-r²SCAN": "over 2.5", "HISS": "over 2.5", "r²SCAN": "over 2.5"}, "Marcus's_barrier_eV": {"HSE06": "over 2.5", "DD-r²SCAN": "over 2.5", "HISS": "over 2.5", "r²SCAN": "over 2.5"}, "emitted_light_eV": {"HSE06": 3.62, "DD-r²SCAN": 4.11, "HISS": 4.08, "r²SCAN": 3.57}, "its_width_at_0_K_eV": {"HSE06": 0.59, "DD-r²SCAN": 0.63, "HISS": 0.64, "r²SCAN": 0.59}, "absorbed_light_that_frees_the_carrier_eV": {"DD-r²SCAN": 6.53}, "doubts_on_the_cross_section": "In HSE06 the capture releases over three times its relaxation energy, where one vibration gives far too little, and other routes usually take over. An attractive centre often captures much faster through its hydrogen-like states.", "direct_multiphonon_cross_section_at_300_K_cm²": {"HSE06": "under 1e-24", "DD-r²SCAN": "under 1e-24", "HISS": "under 1e-24", "r²SCAN": "under 1e-24"}, "in_HSE06": {"coupling_eV_per_u½Å": 0.018, "coupling_taken_at": "Zr_Al–N_i(+1)", "Sommerfeld_factor_at_300_K": 22.0}}, "hole_capture": {"reaction": "Zr_Al–N_i(+1) + h⁺ → Zr_Al–N_i(+2)", "centre": "repulsive", "energy_released_eV": {"HSE06": 0.74, "DD-r²SCAN": 1.23, "HISS": 1.14, "r²SCAN": 0.24}, "barrier_on_the_curves_eV": {"HSE06": 0.03, "DD-r²SCAN": 0.0, "HISS": 0.0}, "Marcus's_barrier_eV": {"HSE06": 0.03, "DD-r²SCAN": 0.0, "HISS": 0.0, "r²SCAN": 0.14}, "emitted_light_eV": {"DD-r²SCAN": 0.12}, "absorbed_light_that_frees_the_carrier_eV": {"HSE06": 1.97, "DD-r²SCAN": 2.54, "HISS": 2.54, "r²SCAN": 1.33}, "doubts_on_the_cross_section": "With the coupling at Zr_Al–N_i(+1) instead, HSE06 gives 6.1e-24 cm².", "direct_multiphonon_cross_section_at_300_K_cm²": {"HSE06": 2.2e-19, "DD-r²SCAN": 4.4e-19, "HISS": 4.9e-19, "r²SCAN": 2.9e-21}, "its_range_among_the_hybrids_in_decades": 0.3, "in_HSE06": {"coupling_eV_per_u½Å": 0.0061, "coupling_taken_at": "Zr_Al–N_i(+2)", "Sommerfeld_factor_at_300_K": 0.0011, "coefficient_at_300_K_cm³_per_s": 2e-12, "cross_section_cm²": {"150 K": 2.7e-20, "450 K": 5.4e-19}, "its_activation_energy_near_300_K_eV": 0.07}}, "agreement_between_methods": {"the_level_lies": {"in the gap's lower half": "HSE06, DD-r²SCAN, HISS and r²SCAN"}, "the_lower_barrier_on_the_curves_is": {"the hole's": "HSE06, DD-r²SCAN, HISS and r²SCAN"}, "the_electron's_capture_is": {"inverted": "HSE06, DD-r²SCAN, HISS and r²SCAN"}, "the_hole's_capture_is": {"not inverted": "HSE06, HISS and r²SCAN", "inverted": "DD-r²SCAN"}, "range_of_λ_among_the_hybrids_as_percent_of_its_mean": 13}, "atoms_in_HSE06": {"orbital_that_takes_the_carrier": "By Löwdin's projections at x = 0.5 and one k-point, which can make like atoms differ, it has 33% on N2 (mostly p), 26% on N1 (mostly p) and 16% on Zr1 (mostly d), and 2% on the half of the atoms that is furthest from the defect.", "bonds_and_near_distances_that_change_most_Å_from_+2_to_+1": ["Zr1–N2 2.471 → 2.160", "N6–Zr1 2.439 → 2.664", "N1–Zr1 2.167 → 2.060", "N1–N2 1.249 → 1.331", "Al2–N2 1.933 → 1.872", "N5–Zr1 2.037 → 2.097"], "columns": "atom | place at x = 0, in Å from the defect's middle | move to x = 1, in Å | moments at x = 0 and 1, in μB | Bader charges likewise", "nearest_atoms": ["N1 | 0.00 0.30 1.04 | 0.18 0.02 0.03 | 0.76 0.49 | -0.77 -1.00", "Zr1 | 0.00 -0.30 -1.04 | 0.01 -0.04 0.17 | 0.12 0.01 | 2.35 2.31", "N2 | 0.00 -0.91 1.35 | -0.04 -0.08 -0.17 | 0.64 0.25 | -0.95 -1.27", "Al1 | 0.00 1.89 1.99 | 0.02 -0.05 0.02 | 0.06 0.03 | 2.48 2.48", "N3 | 1.72 -1.33 -1.25 | 0.02 -0.01 -0.03 | 0.01 0.00 | -2.24 -2.27", "N4 | -1.72 -1.32 -1.25 | -0.02 0.00 -0.02 | 0.01 0.01 | -2.24 -2.28", "N5 | 0.00 1.72 -1.29 | 0.00 -0.01 -0.01 | 0.03 0.00 | -2.24 -2.30", "N6 | 0.00 -0.31 -3.48 | 0.00 -0.01 -0.06 | 0.00 0.00 | -2.42 -2.46", "Al2 | -1.76 -1.42 1.98 | 0.06 0.02 -0.02 | 0.05 0.03 | 2.48 2.48"]}, "curves_in_HSE06": {"columns": "x | Q in u½Å | the cell's energy in eV above its own minimum, of Zr_Al–N_i(+2) | of Zr_Al–N_i(+1). Brackets mark a point that the curve leaves out, as one charge's electrons are changing their state there or before it, and a dash one that wasn't obtained.", "points": ["-1.99 | -4.29 | 2.663 | –", "-1.50 | -3.23 | 1.434 | –", "-0.96 | -2.07 | 0.584 | (3.039)", "-0.43 | -0.92 | 0.122 | 1.873", "0.00 | 0.00 | 0.000 | 1.028", "0.25 | 0.54 | 0.047 | 0.616", "0.50 | 1.08 | 0.195 | 0.292", "0.75 | 1.61 | 0.457 | 0.077", "1.00 | 2.15 | 0.840 | 0.000", "1.34 | 2.88 | (1.533) | 0.165", "1.64 | 3.53 | (2.048) | 0.624", "1.94 | 4.17 | – | 1.423", "2.24 | 4.81 | – | 2.623"]}, "host_crystal": {"primitive_cell_Å": ["3.1071 0.0000 0.0000", "-1.5536 2.6908 0.0000", "0.0000 0.0000 4.9789"], "supercell_matrix": [[-4, 0, 0], [1, -2, 2], [2, 5, 0]], "nearest_image_Å": 12.4, "means_over_directions_in_r²SCAN": {"optical_permittivity": 4.24, "static_permittivity": 8.23, "mean_longitudinal_optical_phonon_meV": 113}, "masses_of_one_band_and_valley_in_HSE06": {"electron": {"density_of_states": 0.3, "harmonic_mean": 0.3}, "hole": {"density_of_states": 1.6, "harmonic_mean": 0.64}}}, "notes_on_the_results": {"notes_with_values_in_HSE06_unless_they_name_another_method": ["In the search for starts Zr_Al–N_i(+2) had another spin within 0.1 eV, so its spin is undecided.", "In the search for starts this pair at +2 lay above its separated parts at every Fermi level, so there it isn't bound, and would last only while they can't move."]}, "run_times": ["HSE06 relaxation and search for lower electronic states in our DFT code, 3 runs (161 atoms): 19 to 29 s each on one H100.", "HSE06 in our DFT code: both charges' relaxations, the points of both curves, and the searches for lower electronic states (161 atoms): 142 s on one H100.", "HSE06 relaxation of the perfect supercell, and band edges in the primitive cell, in our DFT code (160 atoms): 16 s on one H200.", "HSE06 electron–phonon couplings with the band edges in our DFT code (161 atoms): 126 s on one H100.", "DD-r²SCAN in our DFT code: both charges' relaxations, the points of both curves, and the searches for lower electronic states (161 atoms): 210 s on one H100.", "DD-r²SCAN relaxation of the perfect supercell, and band edges in the primitive cell, in our DFT code (160 atoms): 17 s on one H200.", "HISS in our DFT code: both charges' relaxations, the points of both curves, and the searches for lower electronic states (161 atoms): 217 s on one H100.", "HISS relaxation of the perfect supercell, and band edges in the primitive cell, in our DFT code (160 atoms): 34 s on one H200.", "r²SCAN in our DFT code: both charges' relaxations, the points of both curves, and the searches for lower electronic states (161 atoms): 532 s on 32 vCPUs (Intel Xeon 6975P-C).", "r²SCAN relaxation of the perfect supercell, and band edges in the primitive cell, in our DFT code (160 atoms): 12 s on one H200."]}